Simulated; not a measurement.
{"formula": "Zr2RhIrBi2", "space_group": "Pm", "property": "relaxed structure and formation energy", "method": {"name": "r²SCAN", "program": "dft", "known_error": "On compounds other than oxides and halides in our tests, it missed measured formation enthalpies by 0.06 eV per atom and volumes by 1.6% on average. Its competing phases and elements may have used any of our builds. Put on one zero, their energies agreed within 0.13 meV per atom in nine of ten, but about one magnetic run in fifty ended in another state."}, "notes": ["A learned potential took the relaxation's first steps, and DFT finished it. No distortion of lower symmetry was looked for, except any that an order of spins or orbitals brings, so the crystal may be unstable against one.", "The values with spin–orbit coupling rest on a further run, with no atom moved. All the others leave it out. In our tests on four compounds of Pb, formation energies lay 0.12 eV per atom below measured enthalpies on average without the coupling, and 0.03 below with it.", "The hull is built from a list of measured and predicted phases of these elements, in the same method. Most of those were relaxed by a learned potential and then loosely by DFT, which in a few left the potential's cell as it was.", "In our tests the cohesive energies of 22 transition metals missed by 0.4 eV per atom on average, and a compound carries its elements' errors in proportion.", "Without spin–orbit coupling, which lowers free atoms of Tl, Pb, Bi and Po, the cohesive energy is too high.", "A label such as Zr1 counts that element's sites, in the structure's order.", "Our list of phases has no other structure of this formula, so none was compared."], "caution": "Some of these results are doubtful; see the notes after them.", "structure": {"cell": {"a": 7.871, "b": 4.544, "c": 15.067, "beta": 100.01}, "sites": [["Zr", "1a", 0, 0, 0], ["Zr", "1a", 0.249, 0, 0.749], ["Zr", "1a", 0.4984, 0, 0.4986], ["Zr", "1a", 0.7494, 0, 0.2493], ["Zr", "1b", 0.002, 0.5, 0.5001], ["Zr", "1b", 0.2513, 0.5, 0.2501], ["Zr", "1b", 0.5012, 0.5, 0.0001], ["Zr", "1b", 0.7519, 0.5, 0.7498], ["Rh", "1a", 0.0628, 0, 0.1879], ["Rh", "1a", 0.5632, 0, 0.6868], ["Rh", "1a", 0.8128, 0, 0.4366], ["Rh", "1b", 0.5635, 0.5, 0.1878], ["Ir", "1a", 0.3128, 0, 0.9371], ["Ir", "1b", 0.0625, 0.5, 0.687], ["Ir", "1b", 0.3124, 0.5, 0.4367], ["Ir", "1b", 0.8131, 0.5, 0.9369], ["Bi", "1a", 0.122, 0, 0.3737], ["Bi", "1a", 0.3755, 0, 0.1261], ["Bi", "1a", 0.6245, 0, 0.8732], ["Bi", "1a", 0.8719, 0, 0.623], ["Bi", "1b", 0.1261, 0.5, 0.8749], ["Bi", "1b", 0.3787, 0.5, 0.6255], ["Bi", "1b", 0.6282, 0.5, 0.3745], ["Bi", "1b", 0.8763, 0.5, 0.1261]], "relaxed_in": "r²SCAN", "before_relaxation": {"source": "a calculated one from the Open Quantum Materials Database", "space_group": "Pm", "cell": {"a": 7.917, "b": 4.571, "c": 15.155, "beta": 100.01}, "sites": [["Zr", "1a", 0, 0, 0], ["Zr", "1a", 0.2488, 0, 0.7492], ["Zr", "1a", 0.4983, 0, 0.4987], ["Zr", "1a", 0.7496, 0, 0.2494], ["Zr", "1b", 0.0022, 0.5, 0.5003], ["Zr", "1b", 0.2513, 0.5, 0.2503], ["Zr", "1b", 0.501, 0.5, 0], ["Zr", "1b", 0.752, 0.5, 0.75], ["Rh", "1a", 0.0628, 0, 0.188], ["Rh", "1a", 0.5631, 0, 0.687], ["Rh", "1a", 0.8129, 0, 0.4368], ["Rh", "1b", 0.5634, 0.5, 0.1878], ["Ir", "1a", 0.3127, 0, 0.9372], ["Ir", "1b", 0.0625, 0.5, 0.6871], ["Ir", "1b", 0.3125, 0.5, 0.4369], ["Ir", "1b", 0.813, 0.5, 0.9371], ["Bi", "1a", 0.1223, 0, 0.3739], ["Bi", "1a", 0.3756, 0, 0.1261], ["Bi", "1a", 0.6246, 0, 0.8734], ["Bi", "1a", 0.872, 0, 0.6233], ["Bi", "1b", 0.126, 0.5, 0.875], ["Bi", "1b", 0.3786, 0.5, 0.6256], ["Bi", "1b", 0.6282, 0.5, 0.3747], ["Bi", "1b", 0.8761, 0.5, 0.1261]]}}, "values": {"formation_energy_eV_per_atom": -0.813, "energy_above_hull_meV_per_atom": 0, "cohesive_energy_eV_per_atom": 5.56, "band_gap_eV": 0.97, "gap_is_direct": true, "least_direct_gap_eV": 0.97, "density_g_per_cm3": 11.21, "volume_Å3_per_atom": 22.11, "magnetic_order": "none", "formation_energy_with_spin_orbit_eV_per_atom": -0.757, "band_gap_with_spin_orbit_eV": 0.88, "least_direct_gap_with_spin_orbit_eV": 0.88, "dimensions_of_bonding": 3, "is_polar": true, "nearest_neighbours_Å": {"Rh–Bi": 2.76, "Zr–Ir": 2.77, "Zr–Rh": 2.77, "Ir–Bi": 2.78}, "neighbours": {"Zr1, Zr2 and Zr7": "3 Ir at 2.78 to 2.79 Å, 1 Rh at 2.78 to 2.79 Å and 6 Bi at 3.21 to 3.23 Å", "Zr3, Zr5 and Zr8": "2 Ir at 2.77 to 2.78 Å, 2 Rh at 2.79 Å and 6 Bi at 3.20 to 3.23 Å", "Zr4": "4 Rh (2 at 2.77 and 2 at 2.78 Å) and 6 Bi (1 at 3.19 and 5 at 3.20 Å)", "Zr6": "1 Ir at 2.77 Å, 3 Rh (1 at 2.78 and 2 at 2.79 Å) and 6 Bi (2 at 3.20, 3 at 3.21 and 1 at 3.22 Å)", "Rh1, Rh2, Rh3 and Rh4": "4 Bi at 2.76 to 2.78 Å and 4 Zr at 2.77 to 2.79 Å", "Ir1, Ir2, Ir3 and Ir4": "4 Bi at 2.78 to 2.81 Å and 4 Zr at 2.77 to 2.79 Å", "Bi1, Bi4 and Bi6": "2 Rh at 2.76 to 2.77 Å, 2 Ir at 2.80 Å and 6 Zr at 3.19 to 3.23 Å", "Bi2, Bi7 and Bi8": "3 Rh at 2.77 to 2.78 Å, 1 Ir at 2.80 to 2.81 Å and 6 Zr at 3.20 to 3.22 Å", "Bi3": "1 Rh at 2.77 Å, 3 Ir at 2.79 Å and 6 Zr (3 at 3.21 and 3 at 3.23 Å)", "Bi5": "4 Ir (3 at 2.78 and 1 at 2.79 Å) and 6 Zr (3 at 3.21 and 3 at 3.22 Å)"}, "lowest_mixture_of_other_formulas": [{"formula": "ZrIrBi", "space_group": "F-43m", "share_of_atoms": 0.5, "formation_energy_eV_per_atom": -0.788, "structure_is_by_analogy": true}, {"formula": "ZrRhBi", "space_group": "F-43m", "share_of_atoms": 0.5, "formation_energy_eV_per_atom": -0.838, "structure_is_by_analogy": true}], "energy_above_that_mixture_meV_per_atom": 0}, "notes_on_the_results": {"notes": ["The formation energy is relative to ω-Zr (lower in r²SCAN than its usual form), fcc Rh, fcc Ir and rhombohedral Bi.", "No moments survive from a start with parallel spins.", "The band gap is direct, at Γ.", "Spin–orbit coupling changes the gap by at most a third, and on average narrows the direct gaps by under a third of the least one, so the bands are taken not to be inverted by it. Its band edges weren't searched for again with spin–orbit coupling, so its gap with that may be too wide.", "Spin–orbit coupling narrows the gap in r²SCAN little, if at all. In our tests on such compounds of Pb, Bi or Po, that gap was typically 20 to 30% narrower than HSE06's, which may itself be too wide."]}, "run_times": {"relaxation_and_ground_state": ["The learned potential PET-MAD, first guess at the structure, which DFT may not use (24 atoms): 11 s on 4 vCPUs (AMD EPYC).", "r²SCAN single point, 2 runs (24 atoms): 42 s (24 k-points) and 59 s (18 k-points, spin-polarised) on 4 vCPUs (AMD EPYC).", "r²SCAN single point (24 atoms, 64 k-points): 24 s on 16 vCPUs (AMD EPYC).", "r²SCAN relaxation (24 atoms, 40 k-points, 5 steps): 47 s on 16 vCPUs (AMD EPYC).", "r²SCAN single point with band energies, 2 runs (24 atoms, 40 k-points): 20 s (bands at 5 k-points) and 73 s (bands at 91 k-points) on 16 vCPUs (AMD EPYC).", "r²SCAN+SOC single point with band energies (24 atoms, 24 k-points, bands at 11 k-points): 85 s on 16 vCPUs (AMD EPYC).", "Together these used 74 vCPU-minutes."]}}